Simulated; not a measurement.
{"formula": "Zn2GeO4", "space_group": "Fd-3m", "property": "spin–orbit splittings at the band edges", "method": {"name": "r²SCAN with spin–orbit coupling", "program": "dft", "known_error": "In our tests on 11 semiconductors with no atom heavier than tellurium, r²SCAN's split-off energies were typically 5% under the measured ones (in Carrier and Wei, arXiv:cond-mat/0403409), while its gaps are usually too narrow, and its spin splittings have had only one test against measurement (Sakano et al., arXiv:1205.3005)."}, "notes": ["The bands, and so the gap, were made self-consistent with spin–orbit coupling, with no atom moved.", "The crystal has an inversion, which with time reversal keeps every level twofold, so no band's spins are split.", "The remaining notes are on the crystal's structure and ground state.", "The gap of an oxide of Zn, Cd, In or tetravalent Sn in r²SCAN is often half the real one."], "caution": "Some of these results are doubtful; see the notes after them.", "structure": {"origin_choice": 2, "cell": {"a": 8.329}, "sites": [["Zn", "16c", 0, 0, 0], ["Ge", "8b", 0.375, 0.375, 0.375], ["O", "32e", 0.2514, 0.2514, 0.2514]], "relaxed_in": "r²SCAN", "starting_structure": "a calculated one from the Open Quantum Materials Database"}, "values": {"r²SCAN_gap_without_the_coupling_eV": 2.21, "r²SCAN_gap_with_the_coupling_eV": 2.2, "valence_top_at": "Γ", "conduction_bottom_at": "Γ", "valence_spin_splitting_meV": 0, "valence_spin_splitting_coefficient_α_eV_Å": 0, "conduction_spin_splitting_meV": 0, "conduction_spin_splitting_coefficient_α_eV_Å": 0}, "measured": ["Measured on Zn2GeO4 (R-3): band gap 4.4 eV (powder, diffuse reflectance).", "Measured on Zn2GeO4 (willemite, R-3): band gap 4.6 eV."], "ground_state": {"method": "r²SCAN", "program": "dft", "energy_above_hull_meV_per_atom": 44, "magnetic_order": "none"}, "notes_on_the_results": {"notes": ["Without the coupling, the valence edge at Γ is a threefold level. With it, the second pair of levels there lies 9.0 meV lower than the first, and the third 9.0 meV lower. The closest fit to one threefold level has a split-off energy of 9.0 meV, with the reverse of the coupling's sign in p orbitals. That doesn't count as a value, since without the coupling another level lies only 126 meV beyond it, and may be among those pairs.", "Without the coupling, the conduction edge isn't a threefold level that lies clear of the other bands, so it gets no split-off energy.", "The remaining notes are on the crystal's structure and ground state.", "The crystal lies 44 meV per atom above another structure of this formula, one from Alexandria in space group P4_122.", "Another structure of this formula, a measured one (COD 9014631) in space group R-3, lies 36 meV per atom below the crystal."]}, "run_times": {"this_property": ["r²SCAN+SOC single point with band energies (14 atoms, 4×4×4 k-mesh, with a search for the band edges over many further k-points): 7 s on 16 vCPUs (AMD EPYC)."]}}